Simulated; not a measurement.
{"formula": "Sr2Co2O5", "space_group": "Ima2", "property": "the elastic constants, and the bulk, shear and Young's moduli", "method": {"name": "small strains, starting from the crystal as relaxed in PBE", "program": "our DFT code", "run_in": "PBE", "as_run": ["Our DFT code strained the relaxed crystal, in PBE."], "in_general": "The cell is strained slightly along each independent direction, its atoms are relaxed, and the elastic constants are read from the stresses, in the ground state's own method and magnetic order. The moduli are Hill's means for a dense polycrystal at 0 K. They say how a perfect crystal gives at first, and nothing of when it yields or breaks. Our DFT code, VASP or ABINIT gives the forces and stresses, and our own scripts fit the constants to them. Outside our DFT code they also relax the atoms, and they correct VASP's stress for its cutoff.", "caveats": ["The ground state's runs didn't search the filling of the open d or f shell, so a state of lower energy, perhaps with a gap, may have been missed."]}, "notes": ["Our DFT code strained the relaxed crystal, in PBE."], "caution": "Some of these results are doubtful; see the notes after them.", "structure": {"cell": {"a": 16.286, "b": 5.465, "c": 5.387}, "sites": [["Sr", "8c", 0.1104, 0.0088, 0], ["Co", "4a", 0, 0, 0.4977], ["Co", "4b", 0.25, 0.566, 0.0387], ["O", "4b", 0.25, 0.6124, 0.3937], ["O", "8c", 0.0034, 0.7488, 0.2492], ["O", "8c", 0.1438, 0.0259, 0.4894]], "relaxed_in": "PBE", "starting_structure": "a measured one from the Crystallography Open Database"}, "values": {"bulk_modulus_in_GPa": null, "shear_modulus_in_GPa": null, "Young's_modulus_in_GPa": null}, "notes_on_the_results": {"notes": ["Stiffness: no reliable result. A strained cell lies 0.4 meV per atom lower than it would if its stress were linear in the strain, so the stresses give no reliable elastic constants. That can happen where a strain lets an open shell's orbitals or spins settle into another state, or where the crystal is near an instability.", "A linear fit to the stresses all the same gives, in GPa, C₁₁ = 145, C₁₂ = 83.7, C₁₃ = 78.1, C₂₂ = 153, C₂₃ = 53.2, C₃₃ = 177, C₄₄ = 38.3, C₅₅ = 50.4, C₆₆ = 49.6 (atoms relaxed under strains of about 2%, x along a and y in the plane of a and b). Hill's mean of those gives a bulk modulus of 100 GPa and a shear modulus of 43.8 GPa. These numbers may be far off, and don't count as results."]}, "run_times": {"this_calculation": ["Our DFT code, PBE relaxation in a fixed cell for the elastic constants, 7 runs (18 atoms, 11×11×11 k-mesh, spin-polarised): from 5.6 min (3 steps) to 41 min (11 steps) on 16 vCPUs, summing to 3.1 h.", "Our DFT code, PBE single point for the elastic constants (18 atoms, 11×11×11 k-mesh, spin-polarised): 2.3 min on 16 vCPUs (AMD EPYC).", "Together these used 50 vCPU-hours."]}}